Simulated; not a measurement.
{"formula": "Ba2Al7Sn", "space_group": "P-4m2", "property": "relaxed structure and formation energy", "method": {"name": "r²SCAN", "program": "dft", "known_error": "On alloys and other crystals with few anions or none in our tests, it missed measured formation enthalpies by 0.05 eV per atom and volumes by 1.5% on average. Its competing phases and elements may have used any of our builds. Put on one zero, their energies agreed within 0.13 meV per atom in nine of ten, but about one magnetic run in fifty ended in another state."}, "notes": ["A learned potential took the relaxation's first steps, and DFT finished it. No distortion of lower symmetry was looked for, except any that an order of spins or orbitals brings, so the crystal may be unstable against one.", "The values with spin–orbit coupling rest on a further run, with no atom moved. All the others leave it out.", "The hull is built from a list of measured and predicted phases of these elements, in the same method. Most of those were relaxed by a learned potential and then loosely by DFT, which in a few left the potential's cell as it was.", "The states at the Fermi level are averaged over about 0.1 eV.", "A label such as Al1 counts that element's sites, in the structure's order.", "The formation energy is relative to bcc Ba, fcc Al and grey Sn.", "Our list of phases has no other structure of this formula, so none was compared.", "r²SCAN puts grey tin, the reference for Sn, about 0.1 eV per atom too far below white tin, the metal (against the real difference in Mehl et al., arXiv:2010.07168). So a metal's formation energy can be about 0.1 eV too high for each Sn atom, as our fit to measured intermetallics also finds, with a wide scatter. That changes its energy above the hull only where elemental Sn is a competing phase."], "values": {"formation_energy_eV_per_atom": -0.285, "energy_above_hull_meV_per_atom": 29, "cohesive_energy_eV_per_atom": 3.53, "band_gap_eV": 0.0, "states_at_fermi_level_per_eV_per_atom": 0.22, "unenhanced_sommerfeld_coefficient_mJ_per_K2_per_mol_of_atoms": 0.53, "density_g_per_cm3": 3.93, "volume_Å3_per_atom": 24.59, "magnetic_order": "none", "formation_energy_with_spin_orbit_eV_per_atom": -0.286, "band_gap_with_spin_orbit_eV": 0.0, "states_at_fermi_level_with_spin_orbit_per_eV_per_atom": 0.22, "dimensions_of_bonding": 3, "is_polar": false, "nearest_neighbours_Å": {"Al–Al": 2.68, "Al–Sn": 2.78, "Ba–Al": 3.57}, "neighbours": {"Ba": "14 Al at 3.57 to 3.69 Å and 2 Sn at 3.69 Å", "Al1 and Al2": "8 Al (4 at 2.74 and 4 at 3.32 Å) and 4 Ba at 3.61 Å", "Al3": "4 Al at 2.78 Å, 4 Sn at 3.32 Å and 4 Ba at 3.69 Å [distorted cuboctahedron]", "Al4": "3 Al (1 at 2.68 and 2 at 2.78 Å), 2 Sn at 2.78 Å and 4 Ba at 3.58 Å", "Al5": "5 Al (1 at 2.68 and 4 at 2.74 Å) and 4 Ba at 3.57 Å", "Sn": "8 Al (4 at 2.78 and 4 at 3.32 Å) and 4 Ba at 3.69 Å [distorted cuboctahedron]"}, "lowest_mixture_of_other_formulas": [{"formula": "BaAl4", "space_group": "I4/mmm", "share_of_atoms": 0.625, "formation_energy_eV_per_atom": -0.28, "structure_is_from": "the Materials Project"}, {"formula": "Ba3Al2Sn4", "space_group": "C2/m", "share_of_atoms": 0.225, "formation_energy_eV_per_atom": -0.622, "structure_is_from": "OQMD"}, {"formula": "Al", "share_of_atoms": 0.15}], "energy_above_that_mixture_meV_per_atom": 29}, "structure": {"cell": {"a": 4.689, "c": 11.182}, "sites": [["Ba", "2g", 0, 0.5, 0.2455], ["Al", "1a", 0, 0, 0], ["Al", "1b", 0.5, 0.5, 0], ["Al", "1c", 0.5, 0.5, 0.5], ["Al", "2g", 0, 0.5, 0.6344], ["Al", "2g", 0, 0.5, 0.8739], ["Sn", "1d", 0, 0, 0.5]], "relaxed_in": "r²SCAN", "before_relaxation": {"source": "a calculated one from the Alexandria database", "space_group": "P-4m2", "cell": {"a": 4.693, "c": 11.254}, "sites": [["Ba", "2g", 0, 0.5, 0.2448], ["Al", "1a", 0, 0, 0], ["Al", "1b", 0.5, 0.5, 0], ["Al", "1c", 0.5, 0.5, 0.5], ["Al", "2g", 0, 0.5, 0.6356], ["Al", "2g", 0, 0.5, 0.8742], ["Sn", "1d", 0, 0, 0.5]]}}, "notes_on_the_results": {"notes": ["No moments survive from a start with parallel spins."]}, "run_times": {"relaxation_and_ground_state": ["The learned potential PET-MAD, first guess at the structure, which DFT may not use (10 atoms): 14 s on 4 vCPUs (AMD EPYC).", "r²SCAN single point, 4 runs (10 atoms): from 9 s (36 k-points, spin-polarised) to 16 s (384 k-points) on 4 vCPUs (AMD EPYC), summing to 50 s.", "r²SCAN relaxation (10 atoms, 192 k-points, 5 steps): 8 s on 16 vCPUs (AMD EPYC).", "r²SCAN single point with band energies (10 atoms, 196 k-points, bands at 101 k-points): 8 s on 16 vCPUs (AMD EPYC).", "r²SCAN single point with density of states (10 atoms, 72 k-points, 576-point k-mesh for the density of states): 13 s on 4 vCPUs (AMD EPYC).", "r²SCAN+SOC single point with density of states (10 atoms, 72 k-points, 576-point k-mesh for the density of states): 20 s on 16 vCPUs (AMD EPYC).", "Together these used 15 vCPU-minutes."]}}